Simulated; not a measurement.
{"formula": "Si", "space_group": "Cmcm", "property": "effective masses", "method": {"name": "r²SCAN without spin–orbit coupling or phonons, as the bare bands' conductivity masses, averaged over each edge's carriers at 300 K", "program": "The DFT code and BoltzTraP2 26.3.1", "known_error": "In our tests against HSE06 with spin–orbit coupling, r²SCAN's mean masses were 8% off for the electrons of 12 semiconductors and 13% off for the holes of nine, which were mostly too light."}, "notes": ["A carrier's mass is the harmonic mean over directions.", "The distance to the next band is the least at one k-point, among the states within 0.1 eV of the edge.", "Coordinates of k are in the reciprocal axes of the conventional cell.", "The remaining notes are on the crystal's structure and ground state.", "A crystal with this formula and space group has been made, but this one began from another, predicted structure, and needn't have the same arrangement of atoms.", "The gap in r²SCAN is typically 20 to 30% too narrow, by our tests."], "caution": "The crystal's structure or ground state is in some doubt; see the notes after the results.", "structure": {"cell": {"a": 16.747, "b": 12.817, "c": 9.988}, "sites": [["Si", "4c", 0, 0.1446, 0.25], ["Si", "8e", 0.399, 0, 0], ["Si", "8f", 0, 0.2486, 0.0603], ["Si", "8f", 0, 0.4214, 0.1312], ["Si", "8g", 0.0708, 0.8722, 0.25], ["Si", "8g", 0.1158, 0.045, 0.25], ["Si", "16h", 0.1191, 0.2126, 0.5594], ["Si", "16h", 0.1761, 0.3755, 0.6267], ["Si", "16h", 0.1923, 0.0817, 0.0591]], "relaxed_in": "r²SCAN", "starting_structure": "a calculated one from the Alexandria database"}, "values": {"electron_mass_mₑ": 0.99, "electron_masses_by_direction_mₑ": {"along c": 0.73, "along a": 0.9, "along b": 1.8}, "electron_density_of_states_mass_mₑ": 2.2, "effective_density_of_conduction_states_at_300_K_per_cm3": 8e+19, "conduction_bottom_at": "near k = (0, 0, 0.3)", "distance_to_the_next_conduction_band_eV": 0.0, "hole_mass_mₑ": 1.1, "hole_masses_by_direction_mₑ": {"along c": 0.83, "along b": 1.1, "along a": 1.9}, "hole_density_of_states_mass_mₑ": 3.2, "effective_density_of_valence_states_at_300_K_per_cm3": 1.5e+20, "valence_top_at": "Γ", "distance_to_the_next_valence_band_eV": 0.0}, "measured": ["Measured on Si (phase not stated): electron mass 0.19 m_e (light electrons (smaller of two masses)).", "Measured on Si (phase not stated): electron mass 0.19 m_e (lowest value of the anisotropic mass).", "Measured on Si (phase not stated): electron mass 0.19 m_e (smallest effective mass).", "Measured on Si (Fd-3m): electron mass 0.26 mₑ (a conductivity mass).", "Measured on Si (Fd-3m): hole mass 0.5 m_e (single effective mass).", "Measured on Si (phase not stated): hole mass 0.16 m_e (lowest hole mass).", "Measured on Si (Fd-3m): hole mass 0.49 m_e (300 K).", "Measured on Si (phase not stated): hole mass 0.16 m_e (smallest effective mass).", "Measured on Si (Fd-3m): hole mass 0.52 m_e (density-of-states, heavy and light bands, split-off band excluded).", "Measured on Si (Fd-3m): hole mass 0.5 m_e (density-of-states)."], "ground_state": {"method": "r²SCAN", "program": "dft", "energy_above_hull_meV_per_atom": 130, "magnetic_order": "none"}, "notes_on_the_results": {"notes": ["The remaining notes are on the crystal's structure and ground state.", "Another structure of this formula, a measured one (COD 4104917) in space group Fd-3m, lies 130 meV per atom below the crystal."]}, "run_times": {"this_property": ["r²SCAN single point with band energies, 7 runs (46 atoms, 16 k-points): from 7 s (bands at 1 k-point) to 1.7 min (bands at 320 k-points) on 16 vCPUs (AMD EPYC), summing to 6.1 min.", "BoltzTraP2, band interpolation and Boltzmann transport (46 atoms, 13 bands, 542 irreducible k-points): 16 s on 4 vCPUs (Intel Xeon).", "Together these used 99 vCPU-minutes."]}}